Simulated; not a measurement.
{"formula": "CaAgW2O8", "space_group": "P-1", "property": "refractive index and optical absorption", "method": {"name": "r²SCAN by independent particles, moved to HSE06's gap, without excitons, local fields, phonons or spin–orbit coupling", "program": "dft", "known_error": "We have no test on magnets, and in our tests on 54 other crystals with direct gaps over 1.2 eV, it missed the refractive index measured below the gap by 3% on average."}, "notes": ["The onsets share the error of HSE06's gap. We have no test on such magnets, and in our tests on 44 magnetic insulators of 3d metals HSE06 missed the measured gap by 0.7 eV on average.", "The remaining notes are on the crystal's structure and ground state.", "r²SCAN can choose the wrong magnetic order, or give one to a crystal that really has none."], "caution": "Some of these results are doubtful; see the notes after them.", "structure": {"cell": {"a": 4.986, "b": 5.954, "c": 6.209, "alpha": 66.36, "beta": 69.02, "gamma": 88.78}, "sites": [["Ag", "1a", 0, 0, 0], ["Ca", "1e", 0.5, 0.5, 0], ["W", "2i", 0.2513, 0.8191, 0.4911], ["O", "2i", 0.1355, 0.1863, 0.3121], ["O", "2i", 0.235, 0.7578, 0.234], ["O", "2i", 0.2951, 0.536, 0.7071], ["O", "2i", 0.356, -0.0016, 0.6944]], "relaxed_in": "r²SCAN", "starting_structure": "a calculated one from the Alexandria database"}, "values": {"refractive_index_at_long_wavelengths": 2.42, "electronic_permittivity": 6.0, "refractive_index_at_589_nm": 1.91, "refractive_index_at_589_nm_by_polarisation": {"at 48° from c": 1.72, "at 29° from a": 1.91, "at 33° from b": 2.08}, "birefringence_at_long_wavelengths": 0.88, "birefringence_at_589_nm": 0.361, "abbe_number": null, "onset_of_direct_absorption_at_1_per_μm_eV": 1.9, "onset_above_band_gap_eV": 0.27, "onset_of_direct_absorption_at_10_per_μm_eV": 1.9, "direct_absorption_at_589_nm_per_μm": 43, "efficiency_of_an_ideal_solar_cell_0.5_μm_thick_by_direct_absorption_percent": 18.5}, "ground_state": {"method": "r²SCAN", "program": "dft", "energy_above_hull_meV_per_atom": 32, "magnetic_order": "antiferromagnetic"}, "notes_on_the_results": {"notes": ["Every transition is moved up by 1.21 eV, which makes the least direct gap 1.90 eV, as in HSE06. The band gap in HSE06 is 1.64 eV, and without phonons nothing is absorbed between the two.", "The transition across r²SCAN's least direct gap is weak: its Kane energy 2|p|²/m is 0.56 eV, as a mean over polarisations. No transition at that point up to 3.0 eV higher has a mean Kane energy of 1 eV. But absorption is strong just above that gap, so the transition across the least direct gap doesn't describe the edge.", "The polarisations' onsets lie close together: their spread, from where one reaches 1 per μm to where all do, is 0.07 eV.", "Up to 9 eV, the mean ε₂, smoothed, has peaks of 13 at 2.0 eV, 2.2 at 3.7 eV and 6.2 at 7.1 eV.", "Light of 589 nm lies above the direct gap, so the index there is the real part of a complex one, which we haven't tested and which can change fast with the wavelength. The mean index doesn't rise from 656 nm to 486, where it is 4.18 and 1.48, so it has no Abbe number.", "The mean indices, the absorption, its onsets and the efficiency are from n and k averaged over the three principal polarisations, whose permittivities are the eigenvalues of the complex tensor. The electronic permittivity is the mean of those eigenvalues in the static limit, and so needn't be the mean index squared. At 589 nm the three polarisations have indices of 1.72, 1.95 and 2.05, and coefficients 4πk/λ of 105, 20 and 2.0 per μm. The principal polarisations aren't all linear here, so their indices differ from those of linear ones, which give the birefringence. Where the polarisations differ much, a real film or powder can be far from their mean, depending on its grains' size and orientation. For the first polarisation, ε₁ is negative, and a flat face would reflect 78% of the light, so the coefficient says how fast light dies away inside the crystal, and not how much of a beam is absorbed. Strong transitions at lower photon energies push at least one polarisation's ε₁ near or below zero there. Local fields and those transitions' lifetimes would move and weaken that resonance, so the values at this wavelength are only rough.", "Sunlight (AM1.5G) offers 24.5 mA/cm² above the band gap of 1.64 eV, of which a film 500 nm thick on a mirror, with no reflection at its front, absorbs 15.2 by direct transitions. With only the radiative loss of a perfect absorber with that gap, a film's efficiency would be 18.5%. That is as uncertain as the absorption near the edge.", "At photon energies where a polarisation has a negative ε₁ and an ε₂ under 0.05, it reflects light and hardly absorbs it, so its k counts as zero in the absorption, the onsets and the efficiency.", "The shift exceeds the gap that it corrects, so the strength of the absorption near the edge is uncertain. Where that absorption is strong, the index is uncertain too, even at long wavelengths. In a magnet one shift for all transitions is crude, and those within an ion's own shell, which colour many such crystals, are missing. If p, d or f levels of W form a band edge, spin–orbit coupling mixes them, which can brighten a weak or forbidden transition, though not one that parity forbids.", "The remaining notes are on the crystal's structure and ground state.", "Without a U, the gap in r²SCAN of a compound with moments on an open d shell can be several times too narrow."]}, "run_times": {"this_property": ["HSE06 single point with band energies (24 atoms, 24 k-points, bands at 7 k-points, spin-polarised): 66 s on 16 vCPUs (AMD EPYC).", "r²SCAN single point with independent-particle optics, 2 runs (24 atoms, 320 k-points, spin-polarised): 89 s (1 k-point for the optics, 61 empty bands) and 82 min (99 empty bands) on 16 vCPUs (AMD EPYC).", "Together these used 23 vCPU-hours."]}}